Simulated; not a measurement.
{"what": "The least recoil energy that knocks Hf off a surface, as in sputtering and in the ion step of plasma atomic layer etching", "surface": "a rearranged form of bare monoclinic HfO₂(001)", "kick": "It's given to the Hf atom, 25° from the outward normal, towards one azimuth that was drawn at random from those with no atom straight ahead.", "series": "Other records change the material, its ending, the modifier, its coverage, the kicked atoms or the angle.", "method": "Born–Oppenheimer molecular dynamics in plane-wave PAW DFT, with r²SCAN in VASP, a cutoff of 400 eV and no dipole correction. It has Γ alone, Gaussian smearing of 0.08 eV, whose free energy it follows, and the PAW files Hf_pv and O.", "search": "The kicked atoms are given one common velocity, and the rest start still, at 0 K. Velocity Verlet moves them on VASP's forces, with no thermostat and a time step that keeps each move under about 0.1 Å. As bonds stretch, the electrons are solved again from spin-polarised starts, and a lower state is taken. A trial near the threshold then goes back to about where that state became the lower. The energy that it still gains is added to the outward motion of the kicked atoms and their ligands. A trial ends once the leading atom has turned back, or has come clear, with whatever it carries, by 2.5 Å more than the covalent radii's sum and at least 4 Å, or by 0.8 Å less once it's over the whole slab and pulled by under 0.2 eV/Å. One that does neither in 1.6 ps or 700 steps, or that nears the slab's next image, counts as not leaving. One that is clear counts as leaving if it has energy to spare. That is its kinetic energy along the normal, less the binding that remains and the numerical drift of the total energy, of which a hot molecule, or one with atoms that weren't kicked, is charged only its rise's share. The binding comes from the slab and the fragment calculated apart, each neutral and as it stands. Kicks are tried until one that takes it off and one that doesn't lie within 6%. That assumes that a stronger kick never does less, which can fail where the atom runs into others or can take them with it. Where that seemed likely, a weaker kick was tried too.", "limits": "This is one site and one direction, and counts only the first flight. What leaves is taken to be neutral, and the electrons stay in their lowest state that was found. Their total spin is free to change, which a real flight may be too quick for, and would then cost more. There are no vibrations, which would spread the threshold, and no spin–orbit coupling, which would lower it for a heavy open-shell atom. It isn't the ion energy at which sputtering begins, since an ion passes on only part of its energy, and that has to be turned outwards.", "check_against_measurements": "Three thresholds in r²SCAN were checked against electron-beam damage. A threshold's largest part is the energy to free an atom, which was checked by 24 elements' cohesive energies, without zero-point or spin–orbit terms. In r²SCAN those are a mean of 0.36 eV (6%) off, and the differences between elements 0.51 eV (25%), of which 94% have the right sign. The three thresholds meet the marks that were set beforehand, and those differences miss theirs, of 20%. Neither check has a surface of this sort, so it's unchecked.", "slab": "Hf₃₂O₆₄, over 106 Å². The slab was cut from the bulk crystal, with 4 trilayers, of which the lowest is held. Its back is bare and relaxed. All that, and any count in its name, describes the surface as it was first made. A further search with nothing added, on learned potentials and then in DFT, found a rearranged form, which is the start here. Its energy against the first, in eV a cell, is -0.35 in r²SCAN+rVV10, -0.07 in RPBE and -0.15 in rev-vdW-DF2. Back bonds broken: 2 Hf–O. New ones: 2 Hf–O. A real surface needn't have this form. Its lattice is r²SCAN+rVV10's, from our DFT code. Its free atoms were relaxed in r²SCAN in VASP, to a largest force of 0.04 eV/Å.", "threshold_in_r²SCAN": {"eV": 22.1, "between_eV": [21.76, 22.46], "found": "as the middle of those two kicks, to within 1.6%", "the_Hf_leaves_just_above_it_as": "HfO₂"}, "the_kicked_atoms": {"about": "In r²SCAN, before the kick. Bonds are judged by distance, up to 1.25 times the covalent radii's sum, but none is counted between a compound's cations, and only one for an H on a non-metal. Bader's charges scatter by about 0.1 e between like atoms.", "kicked_mass_Da": 178.5, "depth_of_the_Hf_under_the_highest_atom_Å": 0.92, "bonds_to_the_rest_Å": {"Hf–O": [1.92, 2.0, 2.04, 2.1, 2.19]}, "Bader_charges_e": {"the_kicked_Hf": 2.56, "mean_of_the_atoms_that_hold_it": {"O": -1.28}}, "the_slab's_gap_on_these_k_points_eV": 4.29}, "frozen_removal_energy": {"about": "The energy to take the kicked atoms far away with every atom frozen, theirs and the slab's, as single points on the r²SCAN structure. The slab and the free atoms are each neutral, and each the lowest that a few starting spins led to. The other methods start from r²SCAN's electronic states, and only rVV10 has long-range dispersion. Nothing relaxes, so it's more than a desorption energy.", "eV": {"r²SCAN": 23.26, "r²SCAN+rVV10": 23.56, "PBEsol": 23.49, "RPBE": 21.19, "HSE06": 23.26}, "the_methods": "agree that it costs energy", "spread_eV": 2.37, "spread_%_of_r²SCAN's": 10.2, "moments_in_r²SCAN_μB": {"free Hf": 2, "the slab that is left": 3.98}}, "trials_in_r²SCAN": [{"kick_eV": 21.76, "outcome": "the Hf turned back", "after_fs": 594, "steps_calculated": 260, "highest_rise_Å": 5.59, "gained_by_changes_of_spin_state_eV": 0.01, "drift_of_the_total_energy_%_of_the_kick": 4.9}, {"kick_eV": 22.46, "outcome": "HfO₂ leaves", "after_fs": 286, "steps_calculated": 138, "highest_rise_Å": 5.77, "kinetic_energy_along_the_normal_eV": 1.58, "binding_that_remains_eV": 0.14, "spare_eV": 1.17, "drift_of_the_total_energy_%_of_the_kick": 2.6}, {"kick_eV": 23.19, "outcome": "HfO₂ leaves", "after_fs": 230, "steps_calculated": 120, "highest_rise_Å": 5.33, "kinetic_energy_along_the_normal_eV": 2.85, "binding_that_remains_eV": 0.03, "spare_eV": 2.59, "drift_of_the_total_energy_%_of_the_kick": 2.0}, {"kick_eV": 24.72, "outcome": "HfO₂ leaves", "after_fs": 179, "steps_calculated": 98, "highest_rise_Å": 4.97, "kinetic_energy_along_the_normal_eV": 4.98, "binding_that_remains_eV": 0.27, "spare_eV": 4.44, "drift_of_the_total_energy_%_of_the_kick": 2.0}, {"kick_eV": 28.09, "outcome": "HfO₂ leaves", "after_fs": 141, "steps_calculated": 79, "highest_rise_Å": 4.72, "kinetic_energy_along_the_normal_eV": 8.41, "binding_that_remains_eV": 0.3, "spare_eV": 7.9, "drift_of_the_total_energy_%_of_the_kick": 1.1}, {"kick_eV": 36.26, "outcome": "HfO₂ leaves", "after_fs": 104, "steps_calculated": 71, "highest_rise_Å": 4.46, "kinetic_energy_along_the_normal_eV": 15.1, "binding_that_remains_eV": 0.06, "spare_eV": 14.86, "drift_of_the_total_energy_%_of_the_kick": 0.7}], "the_slowest_flight_that_left": {"about": "In r²SCAN, after the kick of 22.46 eV. The rise, the kinetic energy and the pull are along the normal, for the centre of mass of the kicked atoms with any ligands that hung on them, less any that have broken away. Their moment is that within the PAW spheres, which hold only part of it.", "columns": ["fs", "rise_Å", "kinetic_energy_eV", "the_cell's_potential_energy_eV", "pull_back_eV_per_Å", "moment_μB"], "rows": [[12.28, 0.54, 16.88, 1.82, 4.45, 0.0], [24.13, 1.03, 14.43, 4.17, 5.37, 0.0], [37.25, 1.52, 11.65, 5.97, 5.94, 0.0], [52.1, 2.01, 8.75, 8.68, 5.9, 0.0], [71.23, 2.54, 5.35, 11.05, 6.14, 0.0], [93.54, 3.01, 3.59, 13.25, 2.0, 0.0], [122.16, 3.52, 2.3, 13.72, 2.15, 0.0], [155.8, 4.02, 2.02, 14.86, -0.55, 0.0], [191.41, 4.52, 1.8, 15.48, 1.0, 0.0], [233.74, 5.03, 1.53, 15.61, -0.55, 0.0], [271.28, 5.54, 2.36, 15.73, 0.57, 0.0]], "hardest_pull_eV_per_Å": 6.85, "at_a_rise_of_Å": 2.35, "as_HfO₂_comes_clear": {"angle_from_the_normal_deg": 43, "kinetic_energy_of_its_sideways_motion_eV": 1.35, "kinetic_energy_of_its_rotation_and_vibration_eV": 1.61, "kinetic_energy_of_the_slab_eV": 2.15, "largest_move_of_an_atom_of_the_slab_Å": 1.48}}, "least_energy_of_a_particle_that_could_give_the_kick": {"about": "By the kinematics of one elastic head-on collision, from the r²SCAN threshold. They hold only for one direct hit from behind the atom, as by an electron that has crossed a thin foil, and aren't thresholds for a plasma's ions.", "an_ion_eV": {"He": 258.0, "Ne": 60.6, "Ar": 37.0, "Kr": 25.4, "Xe": 22.6}, "an_electron_keV": 938.0}, "tests_of_the_method": {"The frozen removal energy in r²SCAN on a shifted 2×2 mesh": {"eV": 23.3, "difference_eV": 0.04, "difference_%": 0.2}}, "structure": {"about": "In Å, with atoms counted from 0.", "cell": [[10.179, 0.0, 0.0], [0.0, 10.368, 0.0], [0.0, 0.0, 24.0]], "symbols": ["O", "O", "O", "O", "O", "O", "O", "O", "Hf", "Hf", "Hf", "Hf", "Hf", "Hf", "Hf", "Hf", "O", "O", "O", "O", "O", "O", "O", "O", "O", "O", "O", "O", "O", "O", "O", "O", "Hf", "Hf", "Hf", "Hf", "Hf", "Hf", "Hf", "Hf", "O", "O", "O", "O", "O", "O", "O", "O", "O", "O", "O", "O", "O", "O", "O", "O", "Hf", "Hf", "Hf", "Hf", "Hf", "Hf", "Hf", "Hf", "O", "O", "O", "O", "O", "O", "O", "O", "O", "O", "O", "O", "O", "O", "O", "O", "Hf", "Hf", "Hf", "Hf", "Hf", "Hf", "Hf", "Hf", "O", "O", "O", "O", "O", "O", "O", "O"], "positions": [[4.043, 3.686, 2.0], [4.043, 8.87, 2.0], [9.132, 3.686, 2.0], [9.132, 8.87, 2.0], [1.29, 1.035, 2.263], [1.29, 6.219, 2.263], [6.38, 1.035, 2.263], [6.38, 6.219, 2.263], [2.806, 4.949, 2.895], [2.806, 10.134, 2.895], [7.896, 4.949, 2.895], [7.896, 10.134, 2.895], [0.106, 2.399, 3.099], [0.106, 7.583, 3.099], [5.196, 2.399, 3.099], [5.196, 7.583, 3.099], [1.55, 3.67, 3.667], [1.55, 8.854, 3.667], [6.64, 3.67, 3.667], [6.64, 8.854, 3.667], [3.633, 1.3, 3.998], [3.633, 6.484, 3.998], [8.723, 1.3, 3.998], [8.723, 6.484, 3.998], [3.912, 3.978, 4.606], [3.924, 9.162, 4.564], [9.001, 3.978, 4.606], [9.013, 9.162, 4.564], [0.869, 1.602, 4.998], [0.864, 6.782, 4.985], [5.958, 1.602, 4.998], [5.954, 6.782, 4.985], [2.46, 2.815, 5.476], [2.488, 7.969, 5.442], [7.55, 2.815, 5.476], [7.578, 7.969, 5.442], [4.746, 0.224, 5.813], [4.756, 5.418, 5.831], [9.835, 0.224, 5.813], [9.846, 5.418, 5.831], [1.223, 4.16, 6.31], [1.236, 9.35, 6.271], [6.313, 4.16, 6.31], [6.325, 9.35, 6.271], [3.172, 1.286, 6.74], [3.181, 6.447, 6.682], [8.262, 1.286, 6.74], [8.27, 6.447, 6.682], [3.55, 3.797, 7.217], [3.622, 9.006, 7.095], [8.64, 3.797, 7.217], [8.712, 9.006, 7.095], [0.409, 0.97, 7.692], [0.482, 6.195, 7.665], [5.498, 0.97, 7.692], [5.572, 6.195, 7.665], [2.058, 4.954, 8.1], [2.088, 10.117, 8.031], [7.147, 4.954, 8.1], [7.177, 10.117, 8.031], [4.263, 2.328, 8.52], [4.441, 7.672, 8.468], [9.352, 2.328, 8.52], [9.53, 7.672, 8.468], [0.648, 3.675, 8.946], [0.976, 8.774, 8.95], [5.738, 3.675, 8.946], [6.066, 8.774, 8.951], [2.6, 1.273, 9.382], [2.944, 6.477, 9.28], [7.69, 1.273, 9.382], [8.033, 6.477, 9.28], [3.003, 3.954, 9.874], [3.402, 9.122, 9.684], [8.092, 3.953, 9.874], [8.492, 9.122, 9.684], [4.97, 1.571, 10.419], [5.27, 6.892, 10.379], [-0.12, 1.571, 10.419], [0.181, 6.892, 10.379], [1.342, 2.935, 10.816], [1.953, 7.867, 10.71], [6.431, 2.935, 10.816], [7.042, 7.867, 10.71], [3.332, 0.435, 11.088], [4.04, 5.427, 10.933], [8.422, 0.435, 11.088], [9.13, 5.427, 10.933], [0.298, 4.252, 11.767], [2.04, 9.466, 11.823], [5.388, 4.252, 11.767], [7.13, 9.466, 11.823], [2.504, 1.904, 12.008], [2.81, 6.518, 11.916], [7.593, 1.904, 12.008], [7.899, 6.518, 11.916]], "held_atoms": [0, 1, 2, 3, 4, 5, 6, 7, 8, 9, 10, 11, 12, 13, 14, 15, 16, 17, 18, 19, 20, 21, 22, 23], "kicked_atoms": [84], "direction_of_the_kick": [0.423, -0.008, 0.906], "moves_of_over_0.2_Å_by_the_end_of_the_trial_at_22.46_eV": {"O 42": [-0.11, -0.19, 0.29], "O 43": [-0.07, -0.12, 0.17], "O 49": [0.15, 0.11, 0.18], "O 54": [0.17, 0.15, 0.11], "O 55": [-0.04, -0.11, 0.16], "Hf 57": [0.22, 0.08, 0.2], "Hf 60": [0.27, 0.24, 0.04], "Hf 61": [0.1, 0.07, 0.18], "O 64": [0.21, -0.13, -0.17], "O 66": [0.05, -0.08, 0.74], "O 67": [0.09, -0.03, 0.25], "O 68": [0.29, 0.27, -0.14], "O 70": [0.21, -0.16, 0.09], "O 72": [0.16, 0.17, 0.08], "O 74": [0.31, -0.14, -0.15], "O 75": [0.15, -0.24, 0.18], "O 76": [-0.39, 0.32, 1.39], "O 78": [0.3, -0.13, 0.09], "O 79": [0.24, -0.52, -0.25], "Hf 80": [0.3, -0.07, -0.39], "Hf 81": [0.04, -0.25, -0.23], "Hf 82": [-0.35, -0.02, 1.13], "Hf 83": [0.2, -0.13, 0.26], "Hf 84": [3.38, 0.78, 5.77], "Hf 85": [0.17, -0.07, 0.26], "Hf 86": [0.2, -0.03, 0.16], "Hf 87": [0.13, -0.34, 0.05], "O 88": [0.31, -0.18, -0.08], "O 89": [5.02, 3.87, 4.48], "O 90": [-0.15, 0.25, 0.84], "O 91": [0.56, -0.25, 0.34], "O 92": [3.13, -1.17, 6.19], "O 94": [0.14, -0.08, 0.35], "O 95": [0.15, -0.35, 0.08]}}, "run_times": ["r²SCAN relaxation in VASP (96 atoms): 519 s on 16 vCPUs (AMD EPYC).", "single point in VASP (r²SCAN), 9 runs (93 to 96 atoms): 204 to 1,458 s each on 16 vCPUs (AMD EPYC).", "single points of a free atom or molecule in VASP, in several spin states (r²SCAN), 6 runs (1 to 3 atoms): 102 to 712 s each on 16 vCPUs (AMD EPYC, Intel Xeon).", "a leg of a r²SCAN trajectory in VASP, 35 runs (96 atoms): 472 to 7,301 s each on 16 vCPUs (AMD EPYC, Intel Xeon).", "single points in VASP (r²SCAN, r²SCAN+rVV10, PBEsol, RPBE), 2 runs (95 to 96 atoms): 193 to 1,049 s each on 16 vCPUs (AMD EPYC).", "single points of a free atom or molecule in VASP, in several spin states (r²SCAN, r²SCAN+rVV10, PBEsol, RPBE) (1 atoms): 642 s on 16 vCPUs (AMD EPYC).", "r²SCAN single point in VASP, with Bader's charges by critic2 (96 atoms): 201 s on 16 vCPUs (AMD EPYC).", "single points in VASP (r²SCAN, HSE06), 2 runs (95 to 96 atoms): 909 to 2,358 s each on 16 vCPUs (AMD EPYC, Intel Xeon).", "single points of a free atom or molecule in VASP, in several spin states (r²SCAN, HSE06) (1 atoms): 798 s on 16 vCPUs (Intel Xeon)."]}